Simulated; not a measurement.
{"title": "Later ligand exchange, on amorphous Ta₂O₅ with 4.7 OH per nm²: first AlEt₃ monomer binds at O–H and loses Et as C₂H₆; and in this step the grafted group loses Et as C₂H₆ to another O–H", "sort": "later ligand exchange", "process": "Steps of this sort occur in a precursor's half-cycle of atomic layer deposition. These molecules and this surface are one of many combinations that were calculated for comparison, and need not be a working process.", "equation": "O–H* + O–AlEt₂* → (O)₂AlEt* + C₂H₆", "notation": "A star marks what is bound to the surface. The atoms before a grafted atom count the surface's hydrogens that its ligands have taken, and it may be bonded to more. Et is ethyl.", "surface": "amorphous Ta₂O₅ with 4.7 OH per nm², carrying the product of O–H* + AlEt₃ → O–AlEt₂* + C₂H₆. Its Al atom is bonded to one O and one OH of the face's own", "molecules": ["AlEt₃, triethylaluminium", "C₂H₆, ethane"], "series": [{"series": "on several surfaces: first AlEt₃ monomer binds at X–H and loses Et as C₂H₆; and in this step the grafted group loses Et as C₂H₆ to another X–H", "what_changes": "the surface", "here": "amorphous Ta₂O₅ with 4.7 OH per nm²"}, {"series": "on amorphous Ta₂O₅ with 4.7 OH per nm²: first AlL₃ binds at O–H and loses L as HL; and in this step the grafted group loses L as HL to another O–H", "what_changes": "the ligand L", "here": "Et"}, {"series": "on amorphous Ta₂O₅ with 4.7 OH per nm²: AlEt₃ monomer loses one Et after another, the first as it arrives from the gas", "what_changes": "the number of ligands already lost", "here": 1}], "method": {"slab": "The slab was cut from a glass that the learned potential PET-MAD-S 1.6 quenched from the melt, and that r²SCAN+rVV10 relaxed to zero stress. Its lower part is held, and carries three split water molecules. That potential placed the water, and annealed the slab, and r²SCAN+rVV10 then chose among several forms. This is one patch of 1.3 nm² of one glass, whose sites differ from each other and from other patches'. For this record DFT relaxed all but the 49 held atoms of the slab's 116 (AlTa₂₄C₄H₂₁O₆₆), in a periodic cell of 11.13 by 11.42 Å at 92° (1.27 nm²) that is 27.5 Å high.", "dft": "Plane-wave PAW DFT in our DFT code, with a cutoff of 540 eV (around which the plane waves fade out), the Γ point alone, Gaussian smearing of 0.01 eV and a dipole correction. Each gas is one molecule in a box, at the same cutoff. Structures were converged on r²SCAN+rVV10's own forces, to 0.03 eV/Å unless a doubt says otherwise, by our optimiser, in which a learned potential only chooses the next point. Each energy is then a single point with a search for lower electronic states, magnetic ones included. The values in HSE06-D3(BJ), rev-vdW-DF2, RPBE and ωB97M-V are such single points on r²SCAN+rVV10's structures, and not those methods' own minima or saddles. RPBE has no dispersion term, so can put a state that dispersion binds, as it does a large adsorbed molecule, far too high.", "search": "Paths were searched with the potential PET-MAD (PET-MAD-S 1.6, learned from r²SCAN without spin), with D3(BJ) added. From 8 choices of reacting atoms it relaxed 215 poses with the bonds half made, tried to climb from 32 of them to saddles, and drove the bonds from 20 other starts, and found 43 paths, repeats included. The choices were of these sorts: at an OH bonded to one Al and one Ta, with that group's own hydrogen; at an OH bonded to two Ta, with that group's own hydrogen; at an O atom bonded to two Ta, with the proton of a neighbour, an OH bonded to two Ta. A second learned potential made 185 further searches for saddles. The path that is given began as the second potential's proposal. 7 of the lowest paths were then tried in DFT. The record gives one that runs downhill from the gas if there is one, and otherwise the lowest, preferring those without side reactions. Each saddle has a negative curvature in DFT, and was followed down on both sides. A lower path, or another reaction altogether, may exist.", "zero_point_terms": "They are harmonic, from the vibrations of 15 atoms at and around the reacting bonds, with all the others held. Each is for r²SCAN+rVV10's own states, and needn't suit a method whose value is between others.", "warnings": "The optimiser's points go through the program's interface for dynamics, which can warn of a trajectory's energy whenever the search jumps to an unrelated structure. A real change of electronic state at a given structure shows against its single point, and is then listed as a doubt."}, "known_errors": ["This sort of step missed our check against measurements. Against 4 measured apparent activation energies, of silanes with silica's OH and of water with Al–CH₃, with zero-point terms added, r²SCAN+rVV10 was off by 0.27 eV on average (31% of their mean size), and too low in 2. On the same structures the error was 0.26 eV (30%) in HSE06-D3(BJ), 0.28 eV (33%) in rev-vdW-DF2, 0.48 eV (56%) in RPBE. Of 5 differences over 0.3 eV between those cases, r²SCAN+rVV10 had the right sign in 3, and was off by 0.45 eV (55%) on average. One reference was measured in supercritical CO₂, and one is our slope through two measured rates. No barrier of a metal precursor, or on a nitride, was checked. As a rough test of energies, one molecule's ligand exchanges in r²SCAN+rVV10 released this share of a whole cycle's measured heat, which includes the film's condensation: 72% for Al₂O₃.", "In 97 random steps of this kind, searched with one potential, a second search with twice the tries found a path more than 0.1 eV lower, or one with no barrier, in 16, where barriers averaged 0.9 eV. Three slower ones hadn't ended, and neither search can find a mechanism that wasn't among its routes.", "On our structures, mostly of non-metals, VASP's single points repeated 133 of r²SCAN+rVV10's barriers to 0.008 eV on average (1% of their mean size), and 159 reaction energies to 0.012 eV (1%). A finer k-mesh moved such values by under 0.01 eV on average (under 1%), and by 0.17 eV at most.", "Energies are electronic ones, extrapolated to no smearing, with no zero-point, thermal or entropy terms and no spin–orbit coupling. They hold for this slab and coverage, and the slab's size wasn't varied for this case."], "reacting_bonds": {"site_and_mechanism": "at an OH bonded to one Al and one Ta, with that group's own hydrogen", "bonds_to_form": ["H100–C104"], "bonds_to_break": ["O97–H100", "Al102–C104"]}, "outcome": "One saddle was found on the path.", "values": [{"quantity": "barrier", "definition": "The energy of the saddle less that of the surface before the step.", "eV": {"r²SCAN+rVV10": 0.99, "HSE06-D3(BJ)": 1.08, "rev-vdW-DF2": 0.96, "RPBE": 1.0, "ωB97M-V": 1.17}, "agreement": "The slab's 4 methods with dispersion span 0.21 eV, or 21% of r²SCAN+rVV10's value.", "zero_point_term_to_add_eV": {"r²SCAN+rVV10": -0.1}}, {"quantity": "reverse barrier", "definition": "The energy of the saddle less that of the path's end.", "eV": {"r²SCAN+rVV10": 1.65, "HSE06-D3(BJ)": 1.66, "rev-vdW-DF2": 1.63, "RPBE": 1.73, "ωB97M-V": 1.78}, "agreement": "The slab's 4 methods with dispersion span 0.15 eV, or 9% of r²SCAN+rVV10's value.", "zero_point_term_to_add_eV": {"r²SCAN+rVV10": -0.13}}, {"quantity": "reaction energy", "definition": "The energy of the products apart less that of the surface before the step. It's negative where the step releases energy. The surface after was relaxed from this path's end, and may not be in its lowest form.", "eV": {"r²SCAN+rVV10": -0.33, "HSE06-D3(BJ)": -0.2, "rev-vdW-DF2": -0.38, "RPBE": -0.82, "ωB97M-V": -0.27}, "agreement": "The slab's 4 methods with dispersion agree on the sign, and span 0.18 eV, or 55% of r²SCAN+rVV10's value. RPBE, without dispersion, has the same sign as r²SCAN+rVV10.", "zero_point_term_to_add_eV": {"r²SCAN+rVV10": 0.0}}, {"quantity": "reaction energy to the lowest product found", "definition": "The same equation's energy, to the lowest product of a separate search over sites and conformers, which a learned potential proposed and DFT relaxed. No path to that product was calculated. This case's series take this value. Its route or site, before it relaxed: at an O atom bonded to two Ta, with the proton of a neighbour, an OH bonded to two Ta. In it O64 is bonded to Ta57, Al102 and Ta83; O84 is bonded to Ta83 and Ta77; Al102 is bonded to O99, O97, O64 and C104.", "eV": {"r²SCAN+rVV10": -0.81, "HSE06-D3(BJ)": -0.68, "rev-vdW-DF2": -0.84, "RPBE": -1.25, "ωB97M-V": -0.74}, "agreement": "The slab's 4 methods with dispersion agree on the sign, and span 0.16 eV, or 20% of r²SCAN+rVV10's value. RPBE, without dispersion, has the same sign as r²SCAN+rVV10."}, {"quantity": "reaction energy before anything leaves", "definition": "The energy of the path's end less that of the surface before the step.", "eV": {"r²SCAN+rVV10": -0.66, "HSE06-D3(BJ)": -0.59, "rev-vdW-DF2": -0.67, "RPBE": -0.73, "ωB97M-V": -0.61}, "agreement": "The slab's 4 methods with dispersion agree on the sign, and span 0.08 eV, or 12% of r²SCAN+rVV10's value. RPBE, without dispersion, has the same sign as r²SCAN+rVV10.", "zero_point_term_to_add_eV": {"r²SCAN+rVV10": 0.03}}, {"quantity": "desorption energy of what leaves", "definition": "The energy of the products apart less that of the path's end. It includes the surface's relaxation afterwards, and no barrier to it was searched for.", "eV": {"r²SCAN+rVV10": 0.33, "HSE06-D3(BJ)": 0.39, "rev-vdW-DF2": 0.29, "RPBE": -0.09, "ωB97M-V": 0.34}, "agreement": "The slab's 4 methods with dispersion agree on the sign, and span 0.10 eV, or 30% of r²SCAN+rVV10's value. RPBE, without dispersion, has the opposite sign to r²SCAN+rVV10.", "zero_point_term_to_add_eV": {"r²SCAN+rVV10": -0.03}}], "rate_constants": {"about": "log₁₀ of rates in s⁻¹ over one saddle at one site, by harmonic transition-state theory. Each takes its method's energies, and r²SCAN+rVV10's quantum vibrations of the atoms that the zero-point terms cover, with those under 50 cm⁻¹ raised to that. The spread is that of the methods with dispersion. It isn't the whole error, since tunnelling, other paths, anharmonic motion and the other atoms' entropy are left out. None is given where a barrier is too low for the theory, or from a molecule that the method binds by under 3kT. They haven't been checked against measurements, and aren't rates of growth or etching.", "tables": [{"of": "From the surface before the step over the saddle.", "rates": [{"celsius": 100, "log10_per_second": {"r²SCAN+rVV10": 0.5, "HSE06-D3(BJ)": -0.6, "rev-vdW-DF2": 1.0, "RPBE": 0.5, "ωB97M-V": -1.9}, "spread_in_decades": 2.9}, {"celsius": 200, "log10_per_second": {"r²SCAN+rVV10": 3.1, "HSE06-D3(BJ)": 2.2, "rev-vdW-DF2": 3.4, "RPBE": 3.1, "ωB97M-V": 1.2}, "spread_in_decades": 2.2}, {"celsius": 300, "log10_per_second": {"r²SCAN+rVV10": 4.8, "HSE06-D3(BJ)": 4.0, "rev-vdW-DF2": 5.0, "RPBE": 4.7, "ωB97M-V": 3.2}, "spread_in_decades": 1.8}, {"celsius": 400, "log10_per_second": {"r²SCAN+rVV10": 5.9, "HSE06-D3(BJ)": 5.3, "rev-vdW-DF2": 6.2, "RPBE": 5.9, "ωB97M-V": 4.6}, "spread_in_decades": 1.6}]}, {"of": "Backwards from the path's end over the saddle. The molecule can desorb instead, so this doesn't rank gases by how readily they react.", "rates": [{"celsius": 100, "log10_per_second": {"r²SCAN+rVV10": -8.7, "HSE06-D3(BJ)": -8.9, "rev-vdW-DF2": -8.5, "RPBE": null, "ωB97M-V": -10.5}, "spread_in_decades": 2.0}, {"celsius": 200, "log10_per_second": {"r²SCAN+rVV10": -4.4, "HSE06-D3(BJ)": -4.5, "rev-vdW-DF2": -4.2, "RPBE": null, "ωB97M-V": -5.8}, "spread_in_decades": 1.6}, {"celsius": 300, "log10_per_second": {"r²SCAN+rVV10": -1.5, "HSE06-D3(BJ)": -1.7, "rev-vdW-DF2": -1.4, "RPBE": null, "ωB97M-V": -2.7}, "spread_in_decades": 1.3}, {"celsius": 400, "log10_per_second": {"r²SCAN+rVV10": 0.5, "HSE06-D3(BJ)": 0.4, "rev-vdW-DF2": 0.6, "RPBE": null, "ωB97M-V": -0.5}, "spread_in_decades": 1.1}]}]}, "states": {"about": "All of these are r²SCAN+rVV10's, unless a key names another method. An atom's number is its place in the cell, and a bonded neighbour is any atom within about 1.3 times the sum of the covalent radii, which at a saddle can be a mere contact. Energies count from the surface before the step, with any arriving gas far away. An imaginary wavenumber is from DFT's curvature along a direction that the optimiser's model gave, so its size is a lower limit. Stiff vibrations are the harmonic ones above 1300 cm⁻¹, of the atoms around the reacting bonds alone. A slab's gap and edges are those of the whole thin slab at its k-points, surface states and underside included, so they aren't the material's own. Where a molecule has no bound empty level, its LUMO is a state of its box. The dipole is the whole cell's, and is positive where its positive end is on top.", "in_order": [{"state": "the surface before the step", "is": "a minimum", "energy_eV": 0.0, "lengths_Å": {"H100–C104": 3.7, "O97–H100": 0.97, "Al102–C104": 1.97}, "bonded_neighbours_Å": {"O97": "H100 0.97, Al102 1.88, Ta76 2.13", "H100": "O97 0.97", "Al102": "O99 1.80, O97 1.88, C104 1.97, C111 1.98", "C104": "H108 1.10, H109 1.10, C103 1.53, Al102 1.97"}, "bader_charges_e": {"O97": -1.38, "H100": 0.61, "Al102": 2.46, "C104": -0.62}, "gap_eV": {"r²SCAN+rVV10": 2.11, "HSE06-D3(BJ)": 3.03}, "band_edges_from_the_vacuum_eV": {"r²SCAN+rVV10": {"highest_filled": -5.44, "lowest_empty": -3.33}, "HSE06-D3(BJ)": {"highest_filled": -6.03, "lowest_empty": -3.0}}, "dipole_e_Å": 0.04}, {"state": "the path's start", "is": "a minimum", "energy_eV": 0.02, "lengths_Å": {"H100–C104": 3.34, "O97–H100": 0.96, "Al102–C104": 1.98}}, {"state": "the saddle", "is": "a saddle", "energy_eV": 0.99, "lengths_Å": {"H100–C104": 1.52, "O97–H100": 1.19, "Al102–C104": 2.13}, "angles_deg": {"O97–H100–C104": 154, "Al102–C104–H100": 55}, "imaginary_wavenumber_per_cm": 1223, "bonded_neighbours_Å": {"O97": "H100 1.19, Al102 1.82, Ta76 2.00", "H100": "O97 1.19, Al102 1.76", "Al102": "O99 1.75, O97 1.82, H100 1.76, C111 1.95, C104 2.13", "C104": "H109 1.10, H108 1.11, C103 1.53, Al102 2.13"}, "bader_charges_e": {"O97": -1.37, "H100": 0.46, "Al102": 2.48, "C104": -0.56}, "gap_eV": {"r²SCAN+rVV10": 2.89, "HSE06-D3(BJ)": 3.8}, "dipole_e_Å": 0.31}, {"state": "the path's end", "is": "a minimum", "energy_eV": -0.66, "lengths_Å": {"H100–C104": 1.09, "O97–H100": 3.06, "Al102–C104": 4.22}, "bonded_neighbours_Å": {"O97": "Al102 1.76, Ta76 1.88", "H100": "C104 1.09", "Al102": "O97 1.76, O99 1.77, O64 1.93, C111 1.95", "C104": "H108 1.09, H100 1.09, H109 1.10, C103 1.52"}, "bader_charges_e": {"O97": -1.36, "H100": 0.01, "Al102": 2.5, "C104": 0.03}, "gap_eV": {"r²SCAN+rVV10": 3.14, "HSE06-D3(BJ)": 4.11}, "dipole_e_Å": 0.21, "other_bonds_since_the_reactants": "O64–Al102 formed"}, {"state": "the surface after the step", "is": "a minimum", "stiff_vibrations_per_cm": [1444, 2975, 3018], "bonded_neighbours_Å": {"O97": "Al102 1.76, Ta76 1.88", "Al102": "O97 1.76, O99 1.77, O64 1.93, C111 1.95"}, "bader_charges_e": {"O97": -1.36, "Al102": 2.5}, "gap_eV": {"r²SCAN+rVV10": 3.16, "HSE06-D3(BJ)": 4.13}, "band_edges_from_the_vacuum_eV": {"r²SCAN+rVV10": {"highest_filled": -6.33, "lowest_empty": -3.17}, "HSE06-D3(BJ)": {"highest_filled": -6.98, "lowest_empty": -2.85}}, "dipole_e_Å": 0.21, "other_bonds_since_the_reactants": "O64–Al102 formed"}, {"state": "the leaving gas", "is": "a molecule of C₂H₆", "lengths_Å": {"H100–C104": 1.09}, "bonded_neighbours_Å": {"H100": "C104 1.09", "C104": "H100 1.09, H108 1.09, H109 1.09, C103 1.52"}, "bader_charges_e": {"H100": -0.02, "C104": 0.06}, "homo_lumo_gap_eV": {"r²SCAN+rVV10": 8.37, "HSE06-D3(BJ)": 8.77}}]}, "structures": {"about": "Positions in Å of the reacting groups and the atoms that hold them, with the vacuum along +z. The slab is periodic in its plane, so two bonded atoms may be printed a cell apart. The minima and saddles are r²SCAN+rVV10's.", "the path's start": "O64 5.64 7.24 15.24; Ta76 1.72 5.87 13.91; O97 2.40 5.22 15.82; O99 3.35 7.75 16.76; H100 2.29 4.27 15.97; Al102 2.94 6.12 17.39; C103 -0.02 6.30 18.06; C104 1.39 6.08 18.62; H105 -0.23 5.59 17.25; H106 -0.80 6.19 18.84; H107 -0.14 7.29 17.62; H108 1.57 6.81 19.42; H109 1.43 5.11 19.13; C111 4.54 5.16 18.04", "the saddle": "O64 5.63 7.21 15.25; Ta76 1.73 5.83 13.99; O97 2.30 5.29 15.83; O99 3.42 7.80 16.78; H100 1.61 5.39 16.79; Al102 3.17 6.12 17.20; C103 0.08 6.69 18.09; C104 1.32 5.81 18.22; H105 -0.58 6.32 17.30; H106 -0.50 6.74 19.03; H107 0.34 7.71 17.81; H108 1.91 6.17 19.08; H109 1.06 4.79 18.53; C111 4.64 5.17 18.08", "the path's end": "O64 5.29 6.85 15.36; Ta76 1.77 5.86 14.07; O97 2.71 5.41 15.63; O99 3.49 7.91 16.76; H100 0.25 5.73 17.42; Al102 3.95 6.20 16.59; C103 -0.69 7.62 17.91; C104 0.09 6.37 18.29; H105 -1.67 7.38 17.49; H106 -0.86 8.26 18.78; H107 -0.15 8.20 17.16; H108 1.08 6.63 18.68; H109 -0.41 5.80 19.08; C111 4.75 5.15 18.03"}, "run_times": ["search for the lowest product with the learned potential PET-MAD and D3(BJ), 2 runs (116 to 124 atoms): 370 to 812 s each on 16 vCPUs (AMD EPYC, Intel Xeon).", "first guesses at the step's saddles with the learned potential PET-MAD and D3(BJ), 2 runs (116 to 124 atoms): 515 to 670 s each on 16 vCPUs (AMD EPYC, Intel Xeon).", "relaxations with a learned potential, and not DFT, 2 runs (108 to 116 atoms): 25 to 64 s each on one shared H100.", "checks of the proposed structures with the learned potential PET-MAD and D3(BJ), 3 runs (116 to 124 atoms): 74 to 157 s each on 8 vCPUs (AMD EPYC, Intel Xeon).", "r²SCAN+rVV10 relaxation in our DFT code, with the learned potential PET-MAD choosing the steps, 12 runs (102 to 116 atoms): 58 to 227 s each on 16 vCPUs (AMD EPYC, Intel Xeon).", "r²SCAN+rVV10 single point in our DFT code, with a search for lower electronic states, 17 runs (102 to 116 atoms): 96 to 389 s each on 16 vCPUs (AMD EPYC, AMD EPYC 9755, Intel Xeon).", "r²SCAN+rVV10 relaxation of a molecule in our DFT code, with the learned potential PET-MAD choosing the steps, 3 runs (8 to 22 atoms): 23 to 64 s each on 8 vCPUs (AMD EPYC, Intel Xeon).", "r²SCAN+rVV10 single point of a molecule in our DFT code, with a search for lower electronic states, 3 runs (8 to 22 atoms): 20 to 63 s each on 8 vCPUs (AMD EPYC, Intel Xeon).", "search for the step's paths with the learned potential PET-MAD and D3(BJ) (116 atoms): 4,269 s on 16 vCPUs (AMD EPYC).", "searches for saddles and their ends with a learned potential, and not DFT, 3 runs (116 atoms): 19 to 541 s each on one shared H100.", "turning groups about their bonds, with no energies: 3 s on 4 vCPUs (AMD EPYC).", "r²SCAN+rVV10 search for saddles and their ends in our DFT code, with the learned potential PET-MAD choosing the steps (116 atoms): 3,165 s on 16 vCPUs (Intel Xeon).", "rev-vdW-DF2 single point in our DFT code, with a search for lower electronic states, 2 runs (108 to 116 atoms): 68 to 152 s each on 16 vCPUs (AMD EPYC, Intel Xeon).", "RPBE single point in our DFT code, with a search for lower electronic states, 2 runs (108 to 116 atoms): 42 to 72 s each on 16 vCPUs (AMD EPYC, Intel Xeon).", "HSE06-D3(BJ) single point in our DFT code, with a search for lower electronic states, 2 runs (108 to 116 atoms): 21 to 23 s each on one H100.", "ωB97M-V single point in our DFT code, with a search for lower electronic states, 2 runs (108 to 116 atoms): 40 to 41 s each on one H100.", "rev-vdW-DF2 single point of a molecule in our DFT code, with a search for lower electronic states (8 atoms): 21 s on 8 vCPUs (AMD EPYC).", "RPBE single point of a molecule in our DFT code, with a search for lower electronic states (8 atoms): 15 s on 8 vCPUs (AMD EPYC).", "HSE06-D3(BJ) single point of a molecule in our DFT code, with a search for lower electronic states (8 atoms): 26 s on 8 vCPUs (AMD EPYC).", "ωB97M-V single point of a molecule in our DFT code, with a search for lower electronic states (8 atoms): 62 s on 8 vCPUs (AMD EPYC).", "rev-vdW-DF2 single points on 3 structures in our DFT code, with a search for lower electronic states (116 atoms): 444 s on 16 vCPUs (Intel Xeon).", "RPBE single points on 3 structures in our DFT code, with a search for lower electronic states (116 atoms): 172 s on 16 vCPUs (AMD EPYC).", "HSE06-D3(BJ) single points on 3 structures in our DFT code, with a search for lower electronic states (116 atoms): 63 s on one H100.", "ωB97M-V single points on 3 structures in our DFT code, with a search for lower electronic states (116 atoms): 153 s on one H100.", "r²SCAN+rVV10 force constants by finite differences in our DFT code, 4 runs (108 to 116 atoms): 372 to 2,699 s each on 16 vCPUs (AMD EPYC, Intel Xeon).", "r²SCAN+rVV10 force constants by finite differences in our DFT code (8 atoms): 180 s on 8 vCPUs (AMD EPYC)."]}